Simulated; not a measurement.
{"formula": "CaMnAl11", "space_group": "C2/m", "property": "relaxed structure and formation energy", "method": {"name": "r²SCAN", "program": "dft", "known_error": "On magnetic metals in our tests, it missed measured formation enthalpies by 0.08 eV per atom and volumes by 2% on average. Its competing phases and elements may have used any of our builds. Put on one zero, their energies agreed within 0.13 meV per atom in nine of ten, but about one magnetic run in fifty ended in another state."}, "notes": ["A learned potential took the relaxation's first steps, and DFT finished it. No distortion of lower symmetry was looked for, except any that an order of spins or orbitals brings, so the crystal may be unstable against one.", "The hull is built from a list of measured and predicted phases of these elements, in the same method. Most of those were relaxed by a learned potential and then loosely by DFT, which in a few left the potential's cell as it was.", "In our tests the cohesive energies of 22 transition metals missed by 0.4 eV per atom on average, and a compound carries its elements' errors in proportion.", "The states at the Fermi level are averaged over about 0.1 eV.", "A label such as Al1 counts that element's sites, in the structure's order.", "The formation energy is relative to fcc Ca, antiferromagnetic δ-Mn (lower in r²SCAN than its usual form) and fcc Al.", "Our list of phases has no other structure of this formula, so none was compared.", "r²SCAN can give a metal moments that are too large, or that the real one lacks, and can choose the wrong order."], "values": {"formation_energy_eV_per_atom": -0.133, "energy_above_hull_meV_per_atom": 21, "cohesive_energy_eV_per_atom": 3.58, "band_gap_eV": 0.0, "states_at_fermi_level_per_eV_per_atom": 0.4, "unenhanced_sommerfeld_coefficient_mJ_per_K2_per_mol_of_atoms": 0.94, "density_g_per_cm3": 2.95, "volume_Å3_per_atom": 16.96, "magnetic_order": "antiferromagnetic", "kind_of_order_is_decided_in_this_method": true, "net_moment_μB_per_formula_unit": 0.0, "dimensions_of_bonding": 3, "is_polar": false, "nearest_neighbours_Å": {"Mn–Al": 2.59, "Al–Al": 2.61, "Ca–Al": 3.26}, "neighbours": {"Ca": "18 Al at 3.26 to 3.52 Å and 2 Mn at 3.56 Å", "Mn": "10 Al (4 at 2.59, 2 at 2.61 and 4 at 2.73 Å) and 2 Ca at 3.56 Å [icosahedron]", "Al1": "2 Mn at 2.61 Å, 8 Al (4 at 2.67 and 4 at 2.76 Å) and 2 Ca at 3.52 Å [icosahedron]", "Al2": "10 Al at 2.61 to 2.92 Å and 2 Ca at 3.47 Å [icosahedron]", "Al3": "1 Mn at 2.59 Å, 9 Al at 2.67 to 2.98 Å and 2 Ca at 3.30 and 3.32 Å [distorted icosahedron]", "Al4": "12 Al at 2.69 to 3.26 Å, 1 Mn at 2.73 Å and 1 Ca at 3.26 Å"}, "lowest_mixture_of_other_formulas": [{"formula": "Al", "share_of_atoms": 0.436}, {"formula": "Mn3Al10", "space_group": "P6_3/mmc", "share_of_atoms": 0.333, "formation_energy_eV_per_atom": -0.214, "structure_is_from": "the Materials Project"}, {"formula": "CaAl2", "space_group": "Fd-3m", "share_of_atoms": 0.231, "formation_energy_eV_per_atom": -0.363, "structure_is_from": "the Materials Project"}], "energy_above_that_mixture_meV_per_atom": 21}, "structure": {"cell": {"a": 5.215, "b": 12.85, "c": 7.034, "beta": 110.7}, "sites": [["Ca", "2a", 0, 0, 0], ["Mn", "2d", 0, 0.5, 0.5], ["Al", "2c", 0, 0, 0.5], ["Al", "4e", 0.25, 0.25, 0], ["Al", "8j", 0.1052, 0.3911, 0.2261], ["Al", "8j", 0.189, 0.1736, 0.36]], "relaxed_in": "r²SCAN", "before_relaxation": {"source": "a calculated one from the Alexandria database", "space_group": "C2/m", "cell": {"a": 5.219, "b": 12.783, "c": 7.078, "beta": 110.42}, "sites": [["Ca", "2a", 0, 0, 0], ["Mn", "2d", 0, 0.5, 0.5], ["Al", "2c", 0, 0, 0.5], ["Al", "4e", 0.25, 0.25, 0], ["Al", "8j", 0.1039, 0.393, 0.2261], ["Al", "8j", 0.1953, 0.1715, 0.3631]]}}, "run_times": {"relaxation_and_ground_state": ["The learned potential PET-OMat, first guess at the structure, which DFT may not use (13 atoms): 9 s on 4 vCPUs (AMD EPYC).", "r²SCAN single point (13 atoms, 48 k-points, spin-polarised): 12 s on 4 vCPUs (AMD EPYC).", "r²SCAN single point, 17 runs: from 7 s (13 atoms, 240 k-points, light settings) to 30 s (26 atoms, 240 k-points, spin-polarised) on 16 vCPUs, summing to 4.5 min.", "r²SCAN relaxation, 5 runs (spin-polarised): from 17 s (13 atoms, 192 k-points, 6 steps) to 47 s (26 atoms, 240 k-points, 4 steps) on 16 vCPUs (AMD EPYC), summing to 2.4 min.", "r²SCAN single point with band energies (26 atoms, 240 k-points, bands at 193 k-points, spin-polarised): 57 s on 16 vCPUs (AMD EPYC).", "Together these used 2.1 vCPU-hours."]}}